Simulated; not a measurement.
{"formula": "La2Ru3RhSi4", "space_group": "P-4m2", "property": "Mössbauer parameters", "of": {"nucleus": "99Ru"}, "method": {"name": "r²SCAN", "program": "dft", "known_error": "In our tests its isomer shifts missed 11 measured ones by 0.06 mm/s on average, of a range of 1.9."}, "notes": ["The parameters are for atoms at rest. Velocities are for the γ ray of 89.4 keV. The coupling is eQVzz, for the excited level's tabulated quadrupole moment Q of +231 mb (Stone, IAEA, INDC(NDS)-0833, 2021). A site's number counts its element's sites in the structure's order.", "The isomer shift is against Ru metal, from the density at the nucleus by a straight line that is fitted to the measured shifts of 11 sites. Four of those are complex ions, which we calculated in salts of our own choice. We haven't compared this nucleus's calculated couplings with measured ones."], "caution": "Some of these results are doubtful; see the notes after them.", "structure": {"cell": {"a": 4.202, "c": 10.098}, "sites": [["La", "2g", 0, 0.5, 0.2462], ["Ru", "1a", 0, 0, 0], ["Ru", "1b", 0.5, 0.5, 0], ["Ru", "1c", 0.5, 0.5, 0.5], ["Rh", "1d", 0, 0, 0.5], ["Si", "2g", 0, 0.5, 0.6134], ["Si", "2g", 0, 0.5, 0.8912]], "relaxed_in": "r²SCAN", "starting_structure": "a guess, made by putting other elements into another crystal's structure, and relaxing or resizing it with learned potentials"}, "values": {"sites": {"Ru1": {"isomer_shift_mm_per_s": -0.28, "quadrupole_coupling_mm_per_s": 0.51, "Vzz_1e21_V_per_m2": 6.57, "asymmetry": 0, "Vzz_axis": "along c"}, "Ru2": {"isomer_shift_mm_per_s": -0.28, "quadrupole_coupling_mm_per_s": 0.51, "Vzz_1e21_V_per_m2": 6.61, "asymmetry": 0, "Vzz_axis": "along c"}, "Ru3": {"isomer_shift_mm_per_s": -0.32, "quadrupole_coupling_mm_per_s": -0.03}}, "mean_isomer_shift_mm_per_s": -0.29}, "ground_state": {"method": "r²SCAN", "program": "dft", "energy_above_hull_meV_per_atom": 0, "magnetic_order": "none"}, "notes_on_the_results": {"notes": ["At Ru3, a coarser mesh of k-points changes the quadrupole coupling by 0.01 mm/s.", "So its gradient, in 10²¹ V/m², isn't given as a value: Vzz = −0.33 along c and η = 0.", "By Löwdin's projections, Ru1's d orbitals hold 7.53 electrons, and dxy + dx²−y² − (dxz + dyz)/2 − dz² is −0.18, with z along the axis of Vzz; Ru2's d orbitals hold 7.53 electrons, and dxy + dx²−y² − (dxz + dyz)/2 − dz² is −0.18, with z along the axis of Vzz; Ru3's d orbitals hold 7.51 electrons, and dxy + dx²−y² − (dxz + dyz)/2 − dz² is −0.21, with z along the axis of Vzz. These counts move charge from anions to cations, so they compare only between sites with like neighbours, and to about 0.03 electron. A positive imbalance makes Vzz more positive, but uneven p orbitals, which aren't counted, often outweigh it."]}, "run_times": {"this_property": ["r²SCAN single point with electric field gradients (10 atoms, 2,250 k-points): 34 s on 16 vCPUs (AMD EPYC).", "r²SCAN single point with electric field gradients (10 atoms, 1,024 k-points): 42 s on 4 vCPUs (AMD EPYC).", "r²SCAN single point (10 atoms, 486 k-points): 34 s on 4 vCPUs (AMD EPYC).", "Together these used 14 vCPU-minutes."]}}